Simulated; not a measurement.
{"formula": "Pt5Au3", "space_group": "Pmmm", "property": "optical response and colour of a metal", "method": {"name": "r²SCAN", "program": "dft", "known_error": "In our tests on 21 metals, its reflectance near 633 nm missed the measured one by 4 percentage points in the median, but by 19 to 28 in copper, TiN and AuAl₂, and in an earlier test by 38 in VN."}, "notes": ["The spectrum is that of independent particles, without local fields or spin–orbit coupling. The free electrons' damping isn't calculated, but taken as 0.1 eV. The transitions between bands are smeared by 0.1 eV, and their lifetimes, which would smooth peaks and dips, are left out.", "A reflectance is a flat surface's at normal incidence, and the colour is that of its mirror reflection in daylight. They and ε are means over polarisations. The film is free-standing and has that mean ε, and the sunlight is AM1.5G. The sphere is far smaller than the wavelength, and a value for a range is a mean over photon energy.", "r²SCAN puts the filled d bands of Au too high, so any transitions from them begin too low, in a true metal by some tenths of an eV.", "The lowest plasmon is taken as the first energy at which ε₁ rises through zero with an ε₂ under 2, or under 5 if that zero is sharp."], "structure": {"cell": {"a": 2.807, "b": 5.624, "c": 8.144}, "sites": [["Pt", "1a", 0, 0, 0], ["Pt", "4v", 0.5, 0.2465, 0.2451], ["Au", "1c", 0, 0, 0.5], ["Au", "1e", 0, 0.5, 0], ["Au", "1g", 0, 0.5, 0.5]], "relaxed_in": "r²SCAN", "starting_structure": "a calculated one from the Alexandria database"}, "values": {"unscreened_plasma_energy_of_free_electrons_eV": 5.97, "least_unscreened_plasma_energy_over_polarisations_eV": 5.28, "polarisation_of_plasmon_and_onset": "along a", "lowest_plasmon_eV": null, "interband_onset_eV": null, "reflectance_percent": {"450 nm": 60, "550 nm": 68, "633 nm": 72, "650 nm": 72}, "permittivity_at_633_nm": {"ε1": -16, "ε2": 18}, "interband_ε2": {"0.5 eV": 107, "0.75 eV": 58, "1 eV": 43, "1.25 eV": 33, "1.5 eV": 26, "2 eV": 17, "3 eV": 11, "5 eV": 4.8}, "plasmonic_quality_−ε1/ε2_at_633_nm": 0.85, "colour_CIELAB": {"L*": 86, "a*": 1, "b*": 6, "C*": 6}, "sunlight_absorbed_by_an_opaque_piece_percent": 26, "daylight_through_a_10_nm_film_percent": 24, "width_of_hyperbolic_range_eV": 0.0, "absorption_of_a_small_sphere_in_water_um2_per_um3": {"400 to 700 nm": 17, "700 to 1350 nm": 3.0}, "mean_interband_ε2_from_800_to_2500_nm": 48}, "ground_state": {"method": "r²SCAN", "program": "dft", "energy_above_hull_meV_per_atom": 61, "magnetic_order": "none"}, "notes_on_the_results": {"notes": ["The free electrons' plasma energy is 5.97 eV (6.6 along a, 6.0 along b and 5.3 along c). The plasmon is given for light polarised along a, where the crystal conducts best. That polarisation's ε₁ first rises through zero at 5.46 eV, but with an ε₂ of 4.4 that is too damped to count as a plasmon. With such a loss a zero counts only if its width is under a fifth of its energy, and this one's width is 3.75 eV. That polarisation has no plasmon up to 24 eV.", "For light polarised along a, the ε₂ of the transitions between bands is already over 1 at 0.3 eV, the lowest energy that is looked at, so no onset is given.", "At 633 nm, depending on the polarisation, it reflects 72% along a, 74% along b and 69% along c, a contrast of 5 points.", "Between 0.5 and 5 eV, a small sphere of it in water absorbs with its most prominent peak at 4.88 eV, where its cross-section for each volume is 86 μm² per μm³ and ε is −1.3 + 4.9i for the polarisation that absorbs most. The sphere's plasmon needs ε₁ near −3.5 and a small ε₂."]}, "run_times": {"this_property": ["r²SCAN single point with independent-particle optics (8 atoms, 480 k-points, 240-point k-mesh for the optics, 141 bands, k·p interpolation between the k-points): 3.6 min on 4 vCPUs (Intel Xeon)."]}}